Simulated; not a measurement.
{"formula": "CaMn2(P2O7)2", "space_group": "P1", "property": "refractive index and optical absorption", "method": {"name": "r²SCAN+U by independent particles, moved to HSE06's gap, without excitons, local fields, phonons or spin–orbit coupling", "program": "dft", "known_error": "We have no test on magnets, and in our tests on 54 other crystals with direct gaps over 1.2 eV, it missed the refractive index measured below the gap by 3% on average."}, "notes": ["The onsets share the error of HSE06's gap. In our tests on 44 magnetic insulators of 3d metals, HSE06 missed the measured gap, mostly an edge of absorption, by 0.7 eV on average, and was usually too wide.", "Coordinates of k are in the reciprocal axes of the conventional cell.", "The remaining notes are on the crystal's structure and ground state.", "In our tests on oxides, the gap in r²SCAN with a U missed measured ones by 0.5 eV on average, and was about as often too wide as too narrow.", "r²SCAN+U can choose the wrong magnetic order, or give one to a crystal that really has none."], "caution": "Some of these results are doubtful; see the notes after them.", "values": {"refractive_index_at_long_wavelengths": 1.7, "electronic_permittivity": 2.89, "refractive_index_at_589_nm": 1.74, "refractive_index_at_589_nm_by_polarisation": {"at 49° from a": 1.62, "at 24° from b": 1.78, "at 35° from c": 1.81}, "birefringence_at_long_wavelengths": 0.154, "birefringence_at_589_nm": 0.189, "abbe_number": 19, "onset_of_direct_absorption_at_1_per_μm_eV": 3.06, "onset_above_band_gap_eV": 0.15, "onset_of_direct_absorption_at_10_per_μm_eV": 5.11, "direct_absorption_at_589_nm_per_μm": 0, "efficiency_of_an_ideal_solar_cell_0.5_μm_thick_by_direct_absorption_percent": 3.9}, "structure": {"cell": {"a": 5.108, "b": 6.163, "c": 9.363, "alpha": 102.34, "beta": 98.05, "gamma": 105.08}, "sites": [["Ca", "1a", 0.0037, 0.0031, 0.0024], ["Mn", "1a", 0.4565, 0.4939, 0.3357], ["Mn", "1a", 0.9039, 0.9721, 0.6042], ["P", "1a", 0.0449, 0.4974, 0.586], ["P", "1a", 0.3275, 0.969, 0.3632], ["P", "1a", 0.4255, 0.8991, 0.82], ["P", "1a", 0.917, 0.5557, 0.1197], ["O", "1a", 0.0877, 0.394, 0.147], ["O", "1a", 0.1016, 0.8246, 0.2169], ["O", "1a", 0.187, 0.0103, 0.4925], ["O", "1a", 0.1972, 0.4653, 0.4603], ["O", "1a", 0.2186, 0.0309, 0.7933], ["O", "1a", 0.2642, 0.6294, 0.7365], ["O", "1a", 0.4735, 0.1867, 0.3216], ["O", "1a", 0.5108, 0.9246, 0.9843], ["O", "1a", 0.5334, 0.8315, 0.3898], ["O", "1a", 0.658, 0.5091, 0.185], ["O", "1a", 0.686, 0.961, 0.7562], ["O", "1a", 0.8428, 0.6382, 0.557], ["O", "1a", 0.8698, 0.593, 0.9676], ["O", "1a", 0.8779, 0.2722, 0.6106]], "relaxed_in": "r²SCAN+U (U = 1.7 eV on Mn)", "starting_structure": "a calculated one from the Materials Project"}, "ground_state": {"method": "r²SCAN+U", "program": "dft", "energy_above_hull_meV_per_atom": 49, "magnetic_order": "ferromagnetic", "kind_of_order_is_decided_in_this_method": false}, "notes_on_the_results": {"notes": ["Every transition is moved up by 1.52 eV, which makes the least direct gap 2.97 eV, as in HSE06. The band gap in HSE06 is 2.91 eV, and without phonons nothing is absorbed between the two.", "The transition across r²SCAN+U's least direct gap, at the zone-boundary point k = (0, 0, 0.5), is weak: its Kane energy 2|p|²/m is 0.06 eV, as a mean over polarisations. The first transition at that point whose mean Kane energy is 1 eV or more lies 2.36 eV higher.", "Some polarisation reaches 1 per μm at 2.98 eV, and at 3.31 eV all of them do, a spread of 0.33 eV. The first polarisation lies at 18° from c and the last at 51° from a, 66° apart.", "Up to 10 eV, the mean ε₂, smoothed by 0.1 eV, has peaks of 0.67 at 3.9 eV, 0.94 at 5.6 eV, 1.2 at 6.5 eV and 1.2 at 7.4 eV.", "Sunlight (AM1.5G) offers 2.4 mA/cm² above the band gap of 2.91 eV, of which a film 500 nm thick on a mirror, with no reflection at its front, absorbs 1.6 by direct transitions. With only the radiative loss of a perfect absorber with that gap, a film's efficiency would be 3.9%. That is as uncertain as the absorption near the edge.", "The shift exceeds the gap that it corrects, so the strength of the absorption near the edge is uncertain. Where that absorption is strong, the index is uncertain too, even at long wavelengths. In a magnet one shift for all transitions is crude, and those within an ion's own shell, which colour many such crystals, are missing.", "The remaining notes are on the crystal's structure and ground state.", "Another structure of this formula, one from the Materials Project in space group P1 too but with its atoms arranged differently, lies 22 meV per atom below the crystal.", "The magnetic order is undecided, since the lowest states are too close to rank with confidence.", "The gap depends on the order: in r²SCAN+U and on the same k-points, another state, with opposed spins and no net moment, has a gap that is 0.05 eV wider."]}, "run_times": {"this_property": ["HSE06 single point with band energies (21 atoms, 24 k-points, bands at 5 k-points, spin-polarised): 67 s on 16 vCPUs (AMD EPYC).", "r²SCAN+U single point with independent-particle optics (21 atoms, 144 k-points, 151 bands, k·p interpolation between the k-points, spin-polarised): 2.7 min on 16 vCPUs (AMD EPYC).", "r²SCAN+U single point with independent-particle optics (21 atoms, 144 k-points, 1 k-point for the optics, 42 empty bands, spin-polarised): 1.9 min on 16 vCPUs (AMD EPYC).", "Together these used 91 vCPU-minutes."]}}